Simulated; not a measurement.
{"formula": "TiPtZn2", "space_group": "F-43m", "property": "plasma frequency and Fermi velocity", "method": {"name": "r²SCAN", "program": "The DFT code and BoltzTraP2 26.3.1", "known_error": "In our tests on 28 metals, its plasma frequencies missed the measured ones by 13% in the median and were mostly too high, most of all in the magnets Fe and FeSn, at 1.7 and 2.6 times the measured."}, "notes": ["BoltzTraP2 interpolated the bands from 120 irreducible k-points. The sums over the Fermi surface are at 300 K, without spin–orbit coupling. The plasma frequency is Drude's, unscreened. All electrons are taken to have one mean free path λ, which isn't calculated. Correlations that make electrons heavier are left out."], "values": {"plasma_frequency_eV": 2.2, "rms_fermi_velocity_1e5_m_per_s": 2.45, "resistivity_times_mean_free_path_1e-16_ohm_m2": 29.7}, "structure": {"cell": {"a": 6.15}, "sites": [["Ti", "4a", 0, 0, 0], ["Pt", "4c", 0.25, 0.25, 0.25], ["Zn", "4b", 0.5, 0.5, 0.5], ["Zn", "4d", 0.75, 0.75, 0.75]], "relaxed_in": "r²SCAN", "starting_structure": "a calculated one from the Open Quantum Materials Database"}, "ground_state": {"method": "r²SCAN", "program": "dft", "energy_above_hull_meV_per_atom": 10, "magnetic_order": "none"}, "notes_on_the_results": {"notes": ["On their own k-mesh, these sums have 0.45 states per eV and atom at the Fermi level."]}, "run_times": {"this_property": ["r²SCAN single point with band energies, 3 runs (4 atoms, 9×9×9 k-mesh): from 8 s (bands at 56 k-points) to 15 s (bands at 320 k-points) on 4 vCPUs (AMD EPYC), summing to 31 s.", "BoltzTraP2, band interpolation and Boltzmann transport, 2 runs (4 atoms, 3 bands): 5 s (120 irreducible k-points) and 7 s (56 irreducible k-points) on 4 vCPUs (AMD EPYC).", "Together these used 2.9 vCPU-minutes."]}}